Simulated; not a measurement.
{"formula": "AgInW2O8", "space_group": "C2/c", "property": "refractive index and optical absorption", "method": {"name": "r²SCAN by independent particles, moved to HSE06's gap, without excitons, local fields, phonons or spin–orbit coupling", "program": "dft", "known_error": "In our tests on 54 crystals with direct gaps over 1.2 eV, it missed the refractive index measured below the gap by 3% on average, while Abbe numbers were about a quarter too high, and absorption near the edge was often only half the measured."}, "notes": ["If p, d or f levels of W form a band edge, spin–orbit coupling mixes them, which can brighten a weak or forbidden transition, though not one that parity forbids, and can shrink the spread between polarisations.", "The onsets share the error of HSE06's gap. In our tests on 25 oxides of early transition metals to which it gave 2 to 4 eV, HSE06 missed the measured gap, mostly an edge of absorption, by 0.4 eV on average, and was usually too wide.", "Coordinates of k are in the reciprocal axes of the conventional cell.", "The remaining notes are on the crystal's structure and ground state.", "r²SCAN puts Cu's and Ag's filled d levels too high, so such a compound's gap is typically 0.8 to 1.5 eV too narrow, and can close."], "caution": "Some of these results are doubtful; see the notes after them.", "values": {"refractive_index_at_long_wavelengths": 2.23, "electronic_permittivity": 4.97, "refractive_index_at_589_nm": 2.32, "refractive_index_at_589_nm_by_polarisation": {"along b": 2.23, "at 5° from c": 2.31, "nearly perpendicular to the bc plane": 2.41}, "birefringence_at_long_wavelengths": 0.147, "birefringence_at_589_nm": 0.175, "abbe_number": 18, "onset_of_direct_absorption_at_1_per_μm_eV": 3.38, "onset_above_band_gap_eV": 0.09, "onset_of_direct_absorption_at_10_per_μm_eV": 3.79, "direct_absorption_at_589_nm_per_μm": 0, "efficiency_of_an_ideal_solar_cell_0.5_μm_thick_by_direct_absorption_percent": 1.7}, "structure": {"cell": {"a": 10.026, "b": 11.815, "c": 5.061, "beta": 90.82}, "sites": [["Ag", "4e", 0, 0.1438, 0.25], ["In", "4e", 0, 0.667, 0.25], ["W", "8f", 0.2455, 0.4113, 0.2579], ["O", "8f", 0.1208, 0.3241, 0.1016], ["O", "8f", 0.1352, 0.1914, 0.6336], ["O", "8f", 0.14, 0.4428, 0.5694], ["O", "8f", 0.1594, 0.0412, 0.0385]], "relaxed_in": "r²SCAN", "starting_structure": "a guess, made by putting other elements into another crystal's structure, and relaxing or resizing it with learned potentials"}, "ground_state": {"method": "r²SCAN", "program": "dft", "energy_above_hull_meV_per_atom": 0, "magnetic_order": "none"}, "notes_on_the_results": {"notes": ["Every transition is moved up by 1.09 eV, which makes the least direct gap 3.37 eV, as in HSE06. The band gap in HSE06 is 3.30 eV, and without phonons nothing is absorbed between the two.", "The transition across r²SCAN's least direct gap, at a point near k = (0.79, 0.01, 0.32), is weak: its Kane energy 2|p|²/m is 0.23 eV, as a mean over polarisations. No transition at that point up to 3.0 eV higher has a mean Kane energy of 1 eV.", "Some polarisation reaches 1 per μm at 3.37 eV, and at 3.49 eV all of them do, a spread of 0.12 eV. The first polarisation lies at 26° from a and the last at 21° from c, 86° apart.", "Up to 10 eV, the mean ε₂, smoothed by 0.1 eV, has peaks of 3.7 at 4.7 eV and 6.3 at 6.9 eV.", "Spin–orbit coupling, which is left out, narrows the least direct gap by 0.06 eV, and may move the onsets by as much."]}, "run_times": {"this_property": ["HSE06 single point with band energies (24 atoms, 36 k-points, bands at 7 k-points): 35 s on 16 vCPUs (AMD EPYC).", "r²SCAN single point with independent-particle optics (24 atoms, 54 k-points, 195 bands, k·p interpolation between the k-points): 2.0 min on 4 vCPUs (AMD EPYC).", "r²SCAN single point with independent-particle optics (24 atoms, 54 k-points, 1 k-point for the optics, 54 empty bands): 31 s on 4 vCPUs (AMD EPYC).", "Together these used 19 vCPU-minutes."]}}